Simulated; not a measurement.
{"formula": "LaAlTe3", "space_group": "Pnma", "property": "relaxed structure and formation energy", "method": {"name": "r²SCAN+rVV10", "program": "dft"}, "notes": ["A learned potential took the relaxation's first steps, and DFT finished it. No distortion of lower symmetry was looked for, except any that an order of spins or orbitals brings, so the crystal may be unstable against one.", "The values with spin–orbit coupling rest on a further run, with no atom moved. All the others leave it out.", "The hull is built from a list of measured and predicted phases of these elements, in the same method. Most of those were relaxed by a learned potential and then loosely by DFT, which in a few left the potential's cell as it was.", "A label such as Te1 counts that element's sites, in the structure's order.", "The formation energy is relative to double hcp La, fcc Al and trigonal Te.", "Our list of phases has no other structure of this formula, so none was compared.", "Without spin–orbit coupling, a narrow gap in r²SCAN+rVV10 of a compound of Sb, Te, Hg or Tl can be too wide as well as too narrow.", "With spin–orbit coupling a gap in r²SCAN+rVV10 is usually too narrow, so it needn't be nearer the real one than the gap without."], "structure": {"cell": {"a": 8.009, "b": 10.404, "c": 7.194}, "sites": [["La", "4c", 0.1193, 0.25, 0.4525], ["Al", "4a", 0, 0, 0], ["Te", "4c", 0.4892, 0.25, 0.6235], ["Te", "8d", 0.1758, 0.5512, 0.6757]], "relaxed_in": "r²SCAN+rVV10", "before_relaxation": {"source": "a calculated one from the Alexandria database", "space_group": "Pnma", "cell": {"a": 8.051, "b": 10.447, "c": 7.266}, "sites": [["La", "4c", 0.123, 0.25, 0.4526], ["Al", "4a", 0, 0, 0], ["Te", "4c", 0.4924, 0.25, 0.6248], ["Te", "8d", 0.1735, 0.5514, 0.676]]}}, "values": {"formation_energy_eV_per_atom": -1.127, "energy_above_hull_meV_per_atom": 78, "cohesive_energy_eV_per_atom": 4.22, "band_gap_eV": 0.83, "gap_is_direct": false, "least_direct_gap_eV": 1.14, "density_g_per_cm3": 6.08, "volume_Å3_per_atom": 29.97, "magnetic_order": "none", "formation_energy_with_spin_orbit_eV_per_atom": -1.12, "band_gap_with_spin_orbit_eV": 0.54, "least_direct_gap_with_spin_orbit_eV": 0.84, "dimensions_of_bonding": 3, "is_polar": false, "nearest_neighbours_Å": {"Al–Te": 2.75, "La–Te": 3.21}, "neighbours": {"La": "8 Te at 3.21 to 3.55 Å [1 more Te at 4.27 Å]", "Al": "6 Te (2 at 2.75, 2 at 2.78 and 2 at 2.94 Å) [AlTe₆ octahedron, angles 86 to 94°]", "Te1": "2 Al at 2.75 Å (142° apart) and 2 La at 3.21 and 3.22 Å", "Te2": "2 Al at 2.78 and 2.94 Å (141° apart) and 3 La (1 at 3.27, 1 at 3.31 and 1 at 3.55 Å)"}, "lowest_mixture_of_other_formulas": [{"formula": "Al2Te3", "space_group": "P2_1/c", "share_of_atoms": 0.5, "formation_energy_eV_per_atom": -0.526, "structure_is_from": "the Materials Project"}, {"formula": "La2Te3", "space_group": "Pnma", "share_of_atoms": 0.5, "formation_energy_eV_per_atom": -1.885, "structure_is_by_analogy": true}], "energy_above_that_mixture_meV_per_atom": 78}, "notes_on_the_results": {"notes": ["Through its 8 Te, La shares faces with 2 Al, edges with 4 La and 4 Al, and corners with 6 La and 2 Al. Through its 6 Te, Al shares faces with 2 La, edges with 4 La, and corners with 2 La and 6 Al (Al–Te–Al 141 to 142°).", "No moments survive from a start with parallel spins.", "The band gap is indirect, from Γ to a point near k = (0.33, 0, 0.32). The least direct gap lies at Γ. Here k is in the reciprocal axes of the conventional cell."], "on_the_method": {"known_error": "On compounds with a large volume per atom in our tests, it missed measured formation enthalpies by 0.06 eV per atom and volumes by 1.7% on average. Its competing phases and elements may have used any of our builds. Put on one zero, their energies agreed within 0.13 meV per atom in nine of ten, but about one magnetic run in fifty ended in another state."}}, "run_times": {"relaxation_and_ground_state": ["The learned potential PET-MAD, first guess at the structure, which DFT may not use (20 atoms): 9 s on 4 vCPUs (AMD EPYC).", "r²SCAN+rVV10 single point, 3 runs (20 atoms): from 16 s (24 k-points, spin-polarised) to 19 s (72 k-points) on 16 vCPUs (Intel Xeon), summing to 52 s.", "r²SCAN+rVV10 single point (20 atoms, 24 k-points): 33 s on 4 vCPUs (Intel Xeon).", "r²SCAN+rVV10 relaxation (20 atoms, 36 k-points, 8 steps): 32 s on 16 vCPUs (Intel Xeon).", "r²SCAN+rVV10 single point with band energies, 2 runs (20 atoms, 54 k-points): 25 s (bands at 34 k-points) and 44 s (bands at 73 k-points) on 16 vCPUs (Intel Xeon).", "r²SCAN+rVV10+SOC single point with band energies, 2 runs (20 atoms, 24 k-points): 41 s (with a search for the band edges over many further k-points) and 53 s (bands at 14 k-points) on 16 vCPUs (Intel Xeon).", "Together these used 69 vCPU-minutes."]}}